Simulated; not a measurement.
{"formula": "V2O5", "space_group": "P2_1/m", "property": "lattice thermal conductivity", "of": {"temperature_K": 300}, "method": {"name": "the phonons' Boltzmann equation with three-phonon, four-phonon and isotope scattering, and wave-like tunnelling between branches, on forces from r²SCAN+rVV10", "program": "The DFT code, phono3py 4.13 and FourPhonon 1.3, with our own scripts for the force constants", "known_error": "In our test of r²SCAN+rVV10 near 300 K on 14 crystals of layers or chains, and none of molecules, it was typically a factor of 1.4 from the measured value, and mostly too high."}, "notes": ["The conductivity is a mean over directions, for the perfect lattice as it is at 0 K, whether or not that survives to this temperature.", "The force constants were fitted to the forces in 100 randomly displaced supercells, with Born charges found by perturbation theory with r²SCAN.", "Across weak bonds the value is the least sure: in three layered crystals, other random supercells moved it by 11 to 24%, and the ratio of the best direction to the worst by up to 37%.", "The strongest bonds set the cubic forces' share, which says little of a loosely held atom.", "The carriers' medians are weighted by the heat that each mode carries, and that of the free path needn't be the product of the other two. These medians follow whichever modes still carry the heat, so more scattering can raise them.", "The carriers' speed along a direction is only its part that way, and the figures that name no direction are of the mean.", "Branches are counted from the lowest at each wavevector.", "The phonons' mesh has 637 wavevectors, and a listed mode's share of the heat is that of all its equivalent wavevectors together. The modes nearest Γ also stand for the longer waves that the mesh misses, so their shares, and those of the lowest frequencies, depend on the mesh.", "Tunnelling between branches is in the conductivity, and is left out of the shares of the heat and of the medians. Tunnelling isn't calculated again for any figure in grains, with one isotope or without four-phonon scattering.", "The grains' walls are taken to scatter every phonon.", "Wavevectors q are in the reciprocal axes of the conventional cell.", "The remaining notes are on the crystal's structure and ground state.", "The measured crystal that matches it was made under high pressure, and may be only metastable at normal pressure.", "A real form can lie above another if it is made at high pressure or temperature. DFT can also misrank two forms, as r²SCAN puts rutile above anatase, and hcp Co above bcc.", "The gap in r²SCAN+rVV10 is typically 20 to 30% too narrow, by our tests."], "caution": "The crystal's structure or ground state is in some doubt; see the notes after the results.", "values": {"conductivity_W_per_m_K": 6.9, "conductivity_by_axis_W_per_m_K": {"a": 6.7, "b": 12, "c": 2.2}, "isotopically_pure_conductivity_W_per_m_K": 6.9, "conductivity_in_100_nm_grains_W_per_m_K": 5.1, "lattice_thermal_diffusivity_mm2_per_s": 2.6, "isochoric_heat_capacity_MJ_per_m3_K": 2.65, "heat_carriers": {"median_free_path_nm": 19, "median_speed_km_per_s": 3.3, "median_lifetime_ps": 5.8, "percent_of_heat_capacity_that_carries_half_the_heat": 1.6}, "heat_carriers_along_the_best_direction": {"median_speed_km_per_s": 3.3, "median_lifetime_ps": 3.6, "percent_of_heat_capacity_that_carries_half_the_heat": 1.9}, "heat_carriers_along_the_worst_direction": {"median_speed_km_per_s": 2.1, "median_lifetime_ps": 25, "percent_of_heat_capacity_that_carries_half_the_heat": 0.11}, "frequency_below_which_heat_is_carried_cm-1": {"50%": 78, "90%": 348}, "percent_of_heat_by_frequency_cm-1": {"0 to 50": 26, "50 to 100": 33, "100 to 150": 14, "150 to 200": 7, "200 to 250": 3, "250 to 300": 2, "300 to 350": 4, "350 to 400": 3, "400 to 450": 1, "450 to 500": 1, "over 500": 4}, "percent_of_heat_by_branch": {"1": 21, "2": 28, "3": 17, "4": 6, "5": 3, "6": 2, "7 to 42": 24}, "modes_that_carry_the_most_heat": [{"branch": 2, "at": "q = (0, 1/13, 0)", "equivalent_wavevectors": 2, "frequency_cm-1": 31, "speed_km_per_s": 4.3, "lifetime_ps": 86, "percent_of_heat": 3.9}, {"branch": 2, "at": "q = (1/7, 0, 0)", "equivalent_wavevectors": 2, "frequency_cm-1": 33, "speed_km_per_s": 4.2, "lifetime_ps": 81, "percent_of_heat": 3.7}, {"branch": 3, "at": "q = (0, 0, 1/7)", "equivalent_wavevectors": 2, "frequency_cm-1": 27, "speed_km_per_s": 3.8, "lifetime_ps": 61, "percent_of_heat": 2.0}, {"branch": 2, "at": "q = (0, 1/13, 1/7)", "equivalent_wavevectors": 4, "frequency_cm-1": 37, "speed_km_per_s": 3.8, "lifetime_ps": 28, "percent_of_heat": 1.6}, {"branch": 3, "at": "q = (0, 1/13, 1/7)", "equivalent_wavevectors": 4, "frequency_cm-1": 64, "speed_km_per_s": 7.1, "lifetime_ps": 8.0, "percent_of_heat": 1.6}, {"branch": 2, "at": "q = (1/7, 0, 1/7)", "equivalent_wavevectors": 2, "frequency_cm-1": 40, "speed_km_per_s": 4.0, "lifetime_ps": 40, "percent_of_heat": 1.4}, {"branch": 1, "at": "q = (0, 1/13, 0)", "equivalent_wavevectors": 2, "frequency_cm-1": 23, "speed_km_per_s": 3.3, "lifetime_ps": 46, "percent_of_heat": 1.3}, {"branch": 2, "at": "q = (0, 0, 1/7)", "equivalent_wavevectors": 2, "frequency_cm-1": 22, "speed_km_per_s": 3.3, "lifetime_ps": 54, "percent_of_heat": 1.3}], "heat_capacity_weighted_anharmonic_linewidth_percent_of_frequency": 2.3, "cubic_forces_at_classical_thermal_displacements_percent_of_harmonic": 15, "four_phonon_percent_of_heat_carrying_phonons_scattering": 8, "tunnelling_percent_of_conductivity": 7}, "measured": ["Measured on V2O5 (Pmmn): thermal conductivity 4.4 W/(m K) (298 K)."], "structure": {"cell": {"a": 6.261, "b": 3.537, "c": 7.043, "beta": 90.46}, "sites": [["V", "2e", 0.1953, 0.25, 0.4002], ["V", "2e", 0.742, 0.25, 0.2181], ["O", "2e", 0.0369, 0.25, 0.1983], ["O", "2e", 0.261, 0.25, 0.6958], ["O", "2e", 0.4397, 0.25, 0.3242], ["O", "2e", 0.6765, 0.25, 0.0038], ["O", "2e", 0.8542, 0.25, 0.5325]], "relaxed_in": "r²SCAN+rVV10", "starting_structure": "a measured one from the Crystallography Open Database"}, "ground_state": {"method": "r²SCAN+rVV10", "program": "dft", "energy_above_hull_meV_per_atom": 16, "magnetic_order": "none"}, "notes_on_the_results": {"notes": ["The conductivity would be 8% higher without four-phonon scattering, and 1% lower in the relaxation-time approximation.", "Our own correction for the longest sound waves, which phono3py's mesh samples poorly, gives 12% of the conductivity.", "A separate calculation of its harmonic spectrum, by frozen waves, found no imaginary mode at its own wavevectors.", "The remaining notes are on the crystal's structure and ground state.", "The crystal lies 16 meV per atom above another structure of this formula, one from our own calculations in space group P4/n."]}, "run_times": {"this_property": ["Drawing of randomly displaced supercells: 2 s on 4 vCPUs (AMD EPYC).", "r²SCAN+rVV10 single point, 104 runs: from 7 s (42 atoms, 18 k-points) to 44 s (70 atoms, 3×3×3 k-mesh) on 16 vCPUs (AMD EPYC), summing to 25 min.", "r²SCAN DFPT permittivity and Born charges with their ground state (14 atoms, 96 k-points, 96-point k-mesh for the density and further k-points of its own for the field's response): 10 s on 16 vCPUs (AMD EPYC).", "phono3py and FourPhonon, phonon Boltzmann transport with three-phonon scattering and randomly sampled four-phonon processes, after a fit of force constants to given forces (14 atoms, 637 three-phonon q-points): 6.4 min on 16 vCPUs (AMD EPYC).", "Together these used 8.5 vCPU-hours."]}}